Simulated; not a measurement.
{"fragment": "Mo(CH2CHCH2)4", "formula": "MoC12H20", "covered_by": "H*, 20 in the cell, or 11.4 a nm²", "face": "Mo(110)", "about": "Part of a network of reactions for the thermal atomic layer deposition of Mo on itself. The slab was cut from the crystal at rev-vdW-DF2's lattice (a = 3.149 Å), and is 6.7 Å thick, with its lowest 50% of atoms held. In rev-vdW-DF2's tests of this slab with Cl, CO and an adatom, a finer k-mesh than the energies' moved an energy of adsorption by up to 0.03 eV (1.5%), a wider cell (where the site was the same) by 0.02 eV (0.8%), and more held layers by 0.02 eV (0.9%), where the percentages are of those energies' mean size. ", "method": "Plane-wave PAW DFT in our DFT code. rev-vdW-DF2 made the structures and vibrations, from starts that learned potentials proposed, and r²SCAN+rVV10, optB88-vdW and RPBE are single points on those structures. optB88-vdW is close kin to rev-vdW-DF2, so their agreement shows little. RPBE has no dispersion, so it binds large fragments too weakly, to the slab and to each other. A star marks what is adsorbed. Energies are electronic, with no zero-point energy unless they say so. PET-MAD ran with D3 dispersion. The slab is Mo100, with its lowest 50 atoms held, in a cell of 1.75 nm² by 27.5 Å, with a dipole correction. Its k-mesh is 2×2 shifted for structures and 3×3 for energies, which are extrapolated from a Gaussian smearing of 0.2 eV. Each energy had a search for lower electronic states. rev-vdW-DF2's also tested for a magnet, and the other methods have spin only where it found one. In a bond or a structure the slab's atoms are marked (s) and the layer's (l), and z is from the slab's highest atom under the layer alone. Atoms count as bonded within 1.22 times the sum of their covalent radii plus 0.1 Å, and hollows of different stacking aren't told apart. Wavenumbers are with the slab held still, so by the reduced mass the stretch of a bond to one of its atoms is too low, by up to about half where that atom is much the lighter. The layer is held still too, so the stretch of a heavy atom's bond to one of its light atoms can be several times too low. The layer's copies are spectators, and whatever the equation names is added to them. Every structure has that same count, which stay whole on the slab but are arranged anew, and its energy is taken against the layer alone, as its own search arranged it, which needn't be the lowest way. What is added can squeeze the spectators into the rest of a small cell, which can cost more than on a wide face at this coverage. Only a metal atom that is added, bare or in a complex, may bond to spectators, and not if one of its ligands is their like. Any other bond to one counts as another species, and so as another step. Whether such a layer would form, or last at a process's temperature, isn't tested here.", "the_layer_alone_in_rev-vdW-DF2": {"copies_by_their_bonds": {"H to 3 Mo": 20}}, "known_errors": ["Against 9 binding energies of H, O and small molecules on Ru, Rh and Ir, derived from measurements, the mean absolute error was 0.33 eV (29% of the mean size) in rev-vdW-DF2, 0.49 (43%) in r²SCAN+rVV10, 0.33 (29%) in optB88-vdW and 0.29 (25%) in RPBE. In rev-vdW-DF2, all of them were too strong. RPBE's error is mostly that of NH₃ and two alkanes, which it binds too weakly or not at all. In rev-vdW-DF2, 7 differences between them of over 0.2 eV (0.61 on average) were 25% off, and 100% had the right sign. So rev-vdW-DF2 missed our pass mark (0.2 eV and 25%, with differences under 50% off and 85% right in sign). Trends between faces are barely tested. No measured case had a halogen, a precursor or a large ligand, or was on Mo or a compound.", "In all 26 whole reactions that were checked against tabulated enthalpies (of metal halides, carbonyls and RuO₄), all four methods put the way from the gaseous precursor to the film too far uphill, by a mean 1.6 to 1.9 eV a molecule (47% to 57% of the mean size). Their spread doesn't show this error, and how it's shared among the steps is unknown.", "That check is of clean faces. Among spectators only two values were checked, water's binding among O on Ru and CO's barrier to burning among O on Rh (with 0.44 of a layer, against the measured 0.5), and the mean absolute error was 0.18 eV (20% of the mean size) in rev-vdW-DF2, 0.33 (37%) in r²SCAN+rVV10, 0.18 (21%) in optB88-vdW and 0.27 (30%) in RPBE. These are too few for a pass.", "A lower arrangement may exist. A fragment that is no step's reactant has seldom had such a start.", "Of 161 random states and tops on covered faces, a search twice as long from another seed found one lower by over 0.1 eV for 29 (18%), by 1.12 eV at most, and only a higher one for 25. It found one for 1 of the 2 that had none.", "In 14 random cases with no spin in the narrower cells, VASP's r²SCAN+rVV10 gave the saddles' heights over their two ends within 0.008 eV of this program's on average (1.0% of their mean size), and 0.04 eV at worst."], "search": "The learned potential PET-MAD relaxed 56 starts, and then 32 changes to the lowest. The starts brought the free molecule down onto the layer or into a hole in it, or took its poses from the clean face, so a lower form may lie behind a barrier. Another learned potential relaxed the lowest again. DFT relaxed 5 of the proposed structures.", "reaction": "Mo(CH2CHCH2)4(g) → Mo(CH2CHCH2)4*", "its_energy_eV": {"covered": {"rev-vdW-DF2": -1.55, "r²SCAN+rVV10": -2.05, "optB88-vdW": -1.29, "RPBE": 0.75, "range": "2.80 eV, 199% of their mean size (0.76 eV without RPBE)", "signs": "differ, but only by RPBE's"}, "clean": {"rev-vdW-DF2": -2.42, "r²SCAN+rVV10": -2.95, "optB88-vdW": -2.16, "RPBE": -0.26}}, "rise_from_the_clean_face_eV": {"rev-vdW-DF2": 0.87, "r²SCAN+rVV10": 0.89, "optB88-vdW": 0.87, "RPBE": 1.02, "range": "0.15 eV, 16% of their mean size (0.02 eV without RPBE)", "signs": "agree"}, "in_rev-vdW-DF2": {"bonded": "C to 3 Mo (×3); C to 1 Mo (×2); H to 1 Mo (×2); C to 2 Mo", "bonded_on_the_clean_face": "C to 3 Mo (×3); C to 1 Mo (×2); H to 1 Mo (×3); C to 2 Mo", "bonds_to_the_slab_Å": {"C2–Mo(s)": [2.27, 2.61, 2.66], "C5–Mo(s)": [2.31], "C7–Mo(s)": [2.39, 2.52, 2.58], "C10–Mo(s)": [2.56], "H12–Mo(s)": [2.02], "C13–Mo(s)": [2.37, 2.53, 2.56], "H14–Mo(s)": [2.16], "C15–Mo(s)": [2.19, 2.54]}, "own_bonds_Å": {"Mo1–C5": 2.14, "C2–C5": 1.51, "C5–H6": 1.16, "C5–C7": 1.5, "Mo1–C10": 2.26, "C10–H12": 1.17, "C10–C13": 1.51, "C13–C15": 1.5, "Mo1–C18": 2.22, "Mo1–C21": 2.22, "C18–C21": 1.43, "Mo1–C23": 2.25, "C21–C23": 1.42, "Mo1–C26": 2.25, "Mo1–C29": 2.25, "C26–C29": 1.42, "Mo1–C31": 2.28, "C29–C31": 1.42}, "bader_charge_e": -1.45, "bader_charges_e": {"Mo1": 1.44, "C2": -0.4, "C5": -0.31, "C7": -0.39, "C10": -0.31, "C13": -0.32, "C15": -0.34, "C18": -0.2, "C21": -0.1, "C23": -0.2, "C26": -0.21, "C29": -0.1, "C31": -0.19}, "work_function_eV": {"the_layer_alone": 4.84, "with_it": 4.1}, "wavenumbers_cm-1": "36 51 68 95 107 117 138 143 192 202 218 231 236 273 298 327 330 340 344 365 376 388 393 410 430 448 455 490 517 542 552 565 591 641 656 674 716 736 750 787 812 840 845 857 868 894 898 907 915 918 933 942 986 989 999 1004 1009 1014 1069 1088 1120 1143 1173 1178 1188 1197 1208 1215 1248 1307 1328 1351 1371 1374 1377 1442 1446 1458 1468 2195 2386 2550 2721 2784 2805 2828 2866 2978 2983 2987 2989 3011 3014 3067 3076 3086 3091 3094 3099", "to_the_nearest_spectators_Å": ["H9–H(l) 2.28", "H8–H(l) 2.29", "H6–H(l) 2.30"], "structure_Å": "Mo1 0.00 0.00 3.95; C2 1.72 0.12 1.86; H3 2.74 0.44 2.20; H4 1.57 -0.92 2.24; C5 0.70 1.15 2.28; H6 -0.36 0.87 1.92; C7 0.99 2.55 1.86; H8 0.24 3.25 2.30; H9 1.99 2.90 2.23; C10 -1.18 -1.37 2.59; H11 -1.39 -2.35 3.03; H12 -0.26 -1.58 1.89; C13 -2.40 -0.86 1.86; H14 -3.23 -1.63 1.99; C15 -3.04 0.50 1.94; H16 -2.60 1.25 2.61; H17 -4.12 0.43 2.21; C18 -1.88 -0.01 5.14; H19 -2.09 -0.91 5.72; H20 -2.71 0.31 4.51; C21 -0.99 0.97 5.69; H22 -0.54 0.85 6.67; C23 -0.55 2.00 4.82; H24 0.22 2.70 5.14; H25 -1.24 2.40 4.07; C26 0.78 -1.92 4.85; H27 0.06 -2.63 5.25; H28 1.44 -2.33 4.07; C29 1.22 -0.84 5.65; H30 0.83 -0.71 6.66; C31 2.00 0.17 5.03; H32 2.22 1.09 5.58; H33 2.78 -0.12 4.31; Mo(s) 0.72 0.89 -0.01; Mo(s) 1.64 -1.63 -0.07; Mo(s) 3.46 0.83 -0.02; Mo(s) -0.15 3.47 -0.03; Mo(s) 2.55 3.42 0.00; Mo(s) -1.10 -1.64 0.05; Mo(s) -3.82 -1.73 -0.09; Mo(s) -2.08 0.80 -0.01; Mo(s) -4.70 0.91 0.07; H(l) 3.88 2.51 1.03; H(l) 0.21 5.18 1.07; H(l) -1.59 2.55 0.95"}, "run_times": ["a search for a fragment's layers with the learned potential PET-MAD (142 atoms): 2,122 s on 16 vCPUs (AMD EPYC).", "anneals by molecular dynamics, and relaxations with a learned potential, and not DFT (120 atoms): 104 s on one shared H100.", "relaxations with a learned potential, and not DFT, 2 runs (120 to 153 atoms): 1 to 3 s each on one shared H100.", "rev-vdW-DF2 relaxation of a slab in our DFT code, 9 runs (120 to 153 atoms): 72 to 1,249 s each on 16 vCPUs (AMD EPYC, Intel Xeon).", "rev-vdW-DF2 single point on a slab in our DFT code, with a search for lower electronic states, 3 runs (120 atoms): 57 to 734 s each on 16 vCPUs (AMD EPYC).", "a search for a fragment's poses with the learned potential PET-MAD (133 atoms): 1,931 s on 16 vCPUs (AMD EPYC).", "a search for a fragment's poses among spectators with the learned potential PET-MAD (153 atoms): 516 s on 16 vCPUs (Intel Xeon).", "r²SCAN+rVV10 single point on a slab in our DFT code, with a search for lower electronic states, 2 runs (120 to 153 atoms): 262 to 413 s each on 16 vCPUs (AMD EPYC).", "optB88-vdW single point on a slab in our DFT code, with a search for lower electronic states, 2 runs (120 to 153 atoms): 132 to 153 s each on 16 vCPUs (AMD EPYC, Intel Xeon).", "RPBE single point on a slab in our DFT code, with a search for lower electronic states, 2 runs (120 to 153 atoms): 77 to 121 s each on 16 vCPUs (AMD EPYC, Intel Xeon).", "a run of our DFT code that needed more memory, 2 runs (153 atoms): 284 to 289 s each on 16 vCPUs (AMD EPYC).", "rev-vdW-DF2 single point on a slab in our DFT code, with a search for lower electronic states, 2 runs (153 atoms): 315 to 647 s each on 32 vCPUs (AMD EPYC, Intel Xeon).", "rev-vdW-DF2 force constants of an adsorbate by finite differences in our DFT code, 6 runs (153 atoms): 1,221 to 3,194 s each on 16 vCPUs (AMD EPYC, Intel Xeon)."]}